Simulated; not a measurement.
{"series": "Guests put into the same voids of amorphous Ti₄₂Si₈N₅₀, in which only the guest changes", "guest": "Au", "host": "amorphous Ti₄₂Si₈N₅₀", "what": "One extra Au atom, put in turn into each cell's roomiest void and the roomiest that lies 4.5 Å or more from that, and the lowest way that was found out of the place in which it comes to rest. That can be the site of a host atom, which it has pushed away. These are single hops, often uphill or with neighbours moving too, and not a path across the film.", "method": "Plane-wave PAW DFT in our DFT code, in neutral cells at the host's own lattice, with a Gaussian smearing of 0.1 eV and no vibrational terms. r²SCAN relaxed the atoms to about 0.025 eV/Å, and ran climbing-image elastic bands to 0.06, at the one k-point (¼, ¼, ¼) and without the program's default test that a top has only one unstable direction. Its energies are single points with a search for lower electronic states, on a shifted 2×2×2 mesh, with a smooth cutoff centred on 510 eV, and are extrapolated to no smearing. PBEsol and RPBE have the same structures, scaled to the host's volume in that functional, with no relaxation or search of their own, so a very low barrier can come out negative. They start from r²SCAN's state, or for a foreign guest from V to Ni afresh, with a moment on it.", "search": "The learned potential PET-MAD-S 1.6 let the guest fall, up to six times, to any lower state that it found within 2 Å or behind a barrier under 0.3 eV. It then pulled it in up to 16 directions until it rested in a well 2 Å or more away, and relaxed up to six of those paths. r²SCAN ran up to four of the lowest. From r²SCAN's start, another learned potential then made bands to up to 32 points around the guest, and r²SCAN ran up to three of the lowest. Where r²SCAN met a lower start, both searches proposed again from there, for up to six rounds in all. r²SCAN's lowest band from the last start that moves the guest 1.8 Å or more is given, with any that ends in a well preferred. In 2 of the voids a like guest's result pointed to a much lower path or site, so its path, or its whole structure with this guest in its place, was tried too, with more rounds from any lower start. ", "definitions": "The solution energy is the cell's with the guest, less the host's and that of an atom of the guest's element. Where the host relaxed to a lower state once the guest was taken out, that state is the reference (host_settled_by_eV). The barrier is the path's top over its start, and the top over the element is the sum of those two. Any settling of the glass along the path counts in its top and end. An element's reference is its crystal, relaxed in each functional: face-centred cubic Au. A rate is (kT/h) exp(−barrier/kT), with that prefactor assumed, for a guest that is already at the start. It ignores the hop back, and so is no rate of diffusion. Neighbours lie within 0.45 Å of the sum of the two covalent radii. Charges and volumes are Bader's, and are null where the program warned of unstable basins at or beside the guest, and for Be, whose charges proved erratic. Moments are Hirshfeld's, and in a host that is otherwise no magnet a small one on the cell alone may be an artefact. atoms_near lists those within 3.6 Å of the guest, by their x, y and z from it in Å. band is at the one k-point, and gives each image's distance of the guest from its start in Å, and its energy in eV. Of the other bands, an unfinished one was usually stopped as too high, so its top is no saddle, and one to no well ends under 0.05 eV below its top. band's_warnings are the program's own codes. estimated_change_at_a_relaxed_volume_eV comes from the pressures and the bulk modulus, and isn't included in any value.", "lab_check": "This missed its check. It rests on three loose measurements of Cu's activation energy, with a mark of 25% on average. The last probably includes the energy of solution, and our mean top over the element is 58% under it. We found no value that we could use for amorphous Ta–N, Ta–Si–N, Ti–Si–N, W–N or a carbide. In 32 scored cases in metallic glasses the same barrier was on average 53% off, and too low in all. So these single hops' barriers and rates shouldn't be taken for those of long-range diffusion. No solution energy was checked.", "known_errors": "Sites differ, so in nitrides and carbides a case's mean solution energy has a standard error of about 0.24 eV (34% of its typical size), and its mean barrier one of 0.23 eV (18%). In other hosts those are 0.16 eV (26%) and 0.18 eV (16%). A missed path leaves a barrier too high, and a missed site leaves a solution energy too high and usually its barrier too low. A settling of the glass that no run exposed counts as binding, and leaves a solution energy too low. The later rounds of the search lowered the first round's top by over 0.1 eV in 161 of 791 voids. In 5% of hops the motion across the top is chiefly the host's, so the barrier of the guest's own step may differ. In 15 cases, a search twice as hard from another seed moved 90 solution energies by a mean of 0.24 eV (31% of their mean size): 22 down and 14 up by over 0.1 eV, and at worst by 2.0. It moved 88 barriers by a mean of 0.29 eV (22% of their mean size): 22 down and 24 up by over 0.1 eV, and at worst by 2.5. It moved those 15 cases' mean barriers by a mean of 0.16 eV (12% of their mean size). Going from the one k-point to the mesh moved 1309 barriers of voids and vacancies by a mean of 0.05 eV (5% of their mean size), and a 3×3×3 mesh then moved 16 voids' barriers by a mean of 0.02 eV (1% of their mean size). VASP's r²SCAN, on the same structures, differed from 23 barriers by a mean of 0.005 eV (0.5% of their mean size). The test of a top's order left 13 voids' barriers unchanged, 12 of them in metallic glasses. Three more, in trial cells of nitrides, gave no comparison, as the repeat found a lower start. No larger cell was tried.", "the_host": {"cells": "3 periodic cells with no surface, chosen from four or five for a low energy and no strong Bragg peak, though so small a cell can be partly ordered or demixed. Learned potentials quenched them from the melt (NEP89, under 1 GPa, at about 100 and 400 K/ps; PET-MAD-S 1.6 at about 200 K/ps), with springs to keep hot anions from pairing. The learned PET-MAD-S 1.6 annealed each briefly and kept whichever of 560 or more local disturbances, swaps of unlike atoms among them, lowered it, and r²SCAN relaxed it to about zero stress. Such a glass can still settle further, and a deposited film can be more porous, less pure or crystalline.", "atoms_in_a_cell": {"N": 60, "Si": 10, "Ti": 50}, "in_r²SCAN_without_spin": {"density_g_cm3": 4.37, "one_cell's_rough_bulk_modulus_GPa": 180, "states_at_the_Fermi_level_per_eV_and_atom": 0.34, "mean_Bader_charges_e": {"N": -1.82, "Si": 1.97, "Ti": 1.79}}}, "over_the_voids": {"solution_energy_eV": {"count": 6, "mean": {"r²SCAN": 0.48, "PBEsol": 0.38, "RPBE": 0.73}, "r²SCAN's_range": [-0.92, 1.69], "r²SCAN's_standard_error": 0.36, "methods'_agreement_beyond_0.05_eV": {"on_each_member's_sign": {"agree": 5, "disagree": 0, "too_close_to_tell": 1}, "on_each_pair's_order": {"agree": 15, "disagree": 0}}}, "barrier_eV": {"count": 6, "mean": {"r²SCAN": 1.88, "PBEsol": 1.7, "RPBE": 1.61}, "r²SCAN's_range": [0.57, 2.98], "r²SCAN's_standard_error": 0.38, "methods'_agreement_beyond_0.05_eV": {"on_each_member's_sign": {"agree": 6, "disagree": 0}, "on_each_pair's_order": {"agree": 13, "disagree": 2}}}, "top_over_the_element_eV": {"count": 6, "mean": {"r²SCAN": 2.36, "PBEsol": 2.08, "RPBE": 2.35}, "r²SCAN's_range": [0.6, 3.77], "r²SCAN's_standard_error": 0.52, "methods'_agreement_beyond_0.05_eV": {"on_each_member's_sign": {"agree": 6, "disagree": 0}, "on_each_pair's_order": {"agree": 15, "disagree": 0}}}}, "voids": [{"cell": 1, "solution_energy_eV": {"r²SCAN": 0.88, "PBEsol": 0.97, "RPBE": 1.15}, "barrier_eV": {"r²SCAN": 2.88, "PBEsol": 2.63, "RPBE": 2.51}, "top_over_the_element_eV": {"r²SCAN": 3.77, "PBEsol": 3.6, "RPBE": 3.66}, "end_over_start_eV": {"r²SCAN": 2.09, "PBEsol": 1.88, "RPBE": 1.72}, "log10_of_the_hop's_rate_per_s": {"100 °C": {"r²SCAN": -26.1, "PBEsol": -22.6, "RPBE": -21.0, "spread": 5.1}, "400 °C": {"r²SCAN": -8.4, "PBEsol": -6.6, "RPBE": -5.7, "spread": 2.7}}, "in_r²SCAN": {"start's_distance_from_the_void_Å": 1.8, "at_the_start": {"neighbours": {"N": {"count": 1, "shortest_Å": 2.47, "mean_Å": 2.47}, "Ti": {"count": 5, "shortest_Å": 2.62, "mean_Å": 2.92}}, "charge_e": -0.62, "volume_Å³": 27.5, "moment_μB": 0.0, "cell's_moment_μB": 0.3}, "host_atoms_displaced_over_1_Å_at_the_start": {"N": 1, "Ti": 1}, "rise_in_the_cell's_pressure_on_insertion_GPa": 0.83, "estimated_change_at_a_relaxed_volume_eV": {"solution_energy": -0.02, "barrier": -0.18}, "at_the_top": {"neighbours": {"N": {"count": 2, "shortest_Å": 2.14, "mean_Å": 2.2}, "Si": {"count": 1, "shortest_Å": 2.64, "mean_Å": 2.64}, "Ti": {"count": 4, "shortest_Å": 2.59, "mean_Å": 2.77}}, "charge_e": -0.45, "volume_Å³": 24.8, "moment_μB": 0.0, "cell's_moment_μB": 0.4}, "moving_most_across_the_top": "N, 2.1 Å from the guest", "at_the_end": {"neighbours": {"N": {"count": 1, "shortest_Å": 2.29, "mean_Å": 2.29}, "Ti": {"count": 8, "shortest_Å": 2.56, "mean_Å": 2.91}}, "charge_e": -0.56, "volume_Å³": 21.0, "moment_μB": 0.0, "cell's_moment_μB": 0.4}, "jump_Å": 4.32, "neighbours_left_behind": 6, "other_atoms_that_moved_over_1_Å": ["N 1.5"], "band": [[0.0, 0.0], [0.1, 0.01], [0.0, 0.05], [0.4, 0.9], [1.0, 0.89], [1.4, 1.58], [2.8, 2.76], [3.5, 2.9], [3.8, 2.64], [4.3, 2.14], [4.3, 2.13]], "other_bands'_tops_eV": ["2.94"], "moved_with_spin": false, "rise_in_the_cell's_pressure_from_start_to_top_GPa": 2.08}}, {"cell": 1, "barrier_eV": {"r²SCAN": 1.88, "PBEsol": 1.77, "RPBE": 1.58}, "end_over_start_eV": {"r²SCAN": 1.8, "PBEsol": 1.66, "RPBE": 1.55}, "log10_of_the_hop's_rate_per_s": {"100 °C": {"r²SCAN": -12.5, "PBEsol": -11.0, "RPBE": -8.4, "spread": 4.1}, "400 °C": {"r²SCAN": -0.9, "PBEsol": -0.1, "RPBE": 1.3, "spread": 2.2}}, "in_r²SCAN": {"start's_distance_from_the_void_Å": 0.7, "at_the_start": {"neighbours": {"Si": {"count": 2, "shortest_Å": 2.47, "mean_Å": 2.61}, "Ti": {"count": 5, "shortest_Å": 2.73, "mean_Å": 2.94}}, "charge_e": -0.58, "volume_Å³": 22.0, "moment_μB": 0.0}, "host_atoms_displaced_over_1_Å_at_the_start": {"N": 1}, "rise_in_the_cell's_pressure_on_insertion_GPa": 1.14, "estimated_change_at_a_relaxed_volume_eV": {"solution_energy": -0.03, "barrier": -0.21}, "at_the_top": {"neighbours": {"N": {"count": 1, "shortest_Å": 2.5, "mean_Å": 2.5}, "Si": {"count": 1, "shortest_Å": 2.7, "mean_Å": 2.7}, "Ti": {"count": 4, "shortest_Å": 2.43, "mean_Å": 2.74}}, "charge_e": -0.7, "volume_Å³": 27.6, "moment_μB": 0.0, "cell's_moment_μB": 0.6, "atoms_near": "Ti 0.42 1.73 1.65; N 0.17 -2.39 -0.74; Ti 1.25 -1.20 -1.90; Si -2.38 0.52 1.16; Ti -1.70 -1.73 -1.32; N -2.65 -1.11 0.50; N -1.24 0.96 2.52; N -0.66 -0.94 -2.80; Ti 0.86 -2.92 0.94; Si 2.01 2.54 -0.45; N 1.48 0.15 2.92; N 2.46 1.92 1.08; N 3.03 -1.22 -0.91; Ti -1.98 2.93 0.02"}, "moving_most_across_the_top": "the guest", "at_the_end": {"neighbours": {"N": {"count": 1, "shortest_Å": 2.39, "mean_Å": 2.39}, "Si": {"count": 1, "shortest_Å": 2.76, "mean_Å": 2.76}, "Ti": {"count": 4, "shortest_Å": 2.45, "mean_Å": 2.64}}, "charge_e": -0.71, "volume_Å³": 26.9, "moment_μB": 0.0, "cell's_moment_μB": 0.5}, "jump_Å": 2.68, "neighbours_left_behind": 5, "other_atoms_that_moved_over_1_Å": ["N 1.8", "N 1.1", "Ti 1.0"], "band": [[0.0, 0.0], [0.0, 0.16], [0.1, 0.55], [0.2, 0.77], [0.4, 0.74], [0.7, 0.62], [0.9, 0.38], [1.1, 0.39], [1.6, 1.22], [2.2, 1.87], [2.7, 1.78]], "other_bands'_tops_eV": ["2.06 (unfinished)", "3.72 (unfinished)"], "moved_with_spin": false, "rise_in_the_cell's_pressure_from_start_to_top_GPa": 2.07}}, {"cell": 2, "solution_energy_eV": {"r²SCAN": -0.92, "PBEsol": -1.24, "RPBE": -0.55}, "barrier_eV": {"r²SCAN": 1.52, "PBEsol": 1.29, "RPBE": 1.28}, "top_over_the_element_eV": {"r²SCAN": 0.6, "PBEsol": 0.05, "RPBE": 0.73}, "end_over_start_eV": {"r²SCAN": 0.92, "PBEsol": 1.03, "RPBE": 0.75}, "log10_of_the_hop's_rate_per_s": {"100 °C": {"r²SCAN": -7.6, "PBEsol": -4.6, "RPBE": -4.4, "spread": 3.2}, "400 °C": {"r²SCAN": 1.8, "PBEsol": 3.5, "RPBE": 3.6, "spread": 1.8}}, "in_r²SCAN": {"start's_distance_from_the_void_Å": 1.1, "at_the_start": {"neighbours": {"N": {"count": 1, "shortest_Å": 2.35, "mean_Å": 2.35}, "Si": {"count": 2, "shortest_Å": 2.44, "mean_Å": 2.48}, "Ti": {"count": 5, "shortest_Å": 2.86, "mean_Å": 2.98}}, "charge_e": -0.82, "volume_Å³": 23.5, "moment_μB": 0.0}, "host_atoms_displaced_over_1_Å_at_the_start": {"N": 2, "Ti": 1}, "rise_in_the_cell's_pressure_on_insertion_GPa": 0.21, "estimated_change_at_a_relaxed_volume_eV": {"solution_energy": 0.0, "barrier": 0.0}, "at_the_top": {"neighbours": {"N": {"count": 1, "shortest_Å": 2.3, "mean_Å": 2.3}, "Si": {"count": 2, "shortest_Å": 2.32, "mean_Å": 2.56}, "Ti": {"count": 3, "shortest_Å": 2.7, "mean_Å": 2.95}}, "charge_e": -0.76, "volume_Å³": 27.9, "moment_μB": 0.0, "cell's_moment_μB": 0.5}, "moving_most_across_the_top": "the guest", "at_the_end": {"neighbours": {"Si": {"count": 2, "shortest_Å": 2.38, "mean_Å": 2.38}, "Ti": {"count": 2, "shortest_Å": 2.66, "mean_Å": 2.74}}, "charge_e": -0.93, "volume_Å³": 25.7, "moment_μB": 0.0, "cell's_moment_μB": 0.3}, "jump_Å": 3.54, "neighbours_left_behind": 7, "other_atoms_that_moved_over_1_Å": ["Si 1.6"], "band": [[0.0, 0.0], [0.1, 0.76], [0.1, 0.83], [0.1, 0.09], [0.3, 0.28], [1.1, 1.21], [2.0, 1.47], [2.9, 1.1], [3.5, 0.83], [3.5, 0.94], [3.5, 0.91]], "band's_warnings": ["neb_end_point"], "other_bands'_tops_eV": ["2.63", "1.30 (to no well)", "1.59 (to no well)", "2.15 (to no well)", "3.63 (unfinished)"], "moved_with_spin": false, "rise_in_the_cell's_pressure_from_start_to_top_GPa": 0.29}}, {"cell": 2, "doubts": ["Some of these results are doubtful; see the notes after them."], "solution_energy_eV": {"r²SCAN": 0.77, "PBEsol": 0.69, "RPBE": 1.03}, "barrier_eV": {"r²SCAN": 0.57, "PBEsol": 0.57, "RPBE": 0.51}, "top_over_the_element_eV": {"r²SCAN": 1.34, "PBEsol": 1.25, "RPBE": 1.54}, "end_over_start_eV": {"r²SCAN": -0.15, "PBEsol": -0.23, "RPBE": -0.22}, "log10_of_the_hop's_rate_per_s": {"100 °C": {"r²SCAN": 5.2, "PBEsol": 5.2, "RPBE": 6.0, "spread": 0.8}, "400 °C": {"r²SCAN": 8.9, "PBEsol": 8.9, "RPBE": 9.3, "spread": 0.4}}, "host_settled_by_eV": {"r²SCAN": 2.48}, "in_r²SCAN": {"start's_distance_from_the_void_Å": 0.8, "at_the_start": {"neighbours": {"N": {"count": 1, "shortest_Å": 2.49, "mean_Å": 2.49}, "Si": {"count": 1, "shortest_Å": 2.89, "mean_Å": 2.89}, "Ti": {"count": 5, "shortest_Å": 2.55, "mean_Å": 2.86}}, "charge_e": -0.51, "volume_Å³": 23.8, "moment_μB": 0.0, "atoms_near": "N 2.14 -1.27 0.03; Ti -1.49 0.55 2.00; N -0.03 2.59 -0.47; Ti 0.74 -2.45 -0.78; Ti -1.83 1.79 -0.86; N 0.73 -1.01 -2.58; Si 2.88 0.25 -0.04; N -1.77 0.46 -2.33; Ti -1.18 -1.33 -2.43; N 2.46 1.37 1.18; N 0.18 0.70 3.00; N -1.98 -1.28 2.09; N 2.53 1.10 -1.56; Si 1.45 0.59 -2.84; N -1.20 -2.83 -1.16; Ti -0.31 -2.27 2.43; N -2.51 2.02 1.07; Ti 1.93 2.97 -0.14"}, "host_atoms_displaced_over_1_Å_at_the_start": {"N": 3, "Si": 1, "Ti": 4}, "rise_in_the_cell's_pressure_on_insertion_GPa": 0.71, "estimated_change_at_a_relaxed_volume_eV": {"solution_energy": -0.03, "barrier": 0.0}, "at_the_top": {"neighbours": {"Ti": {"count": 5, "shortest_Å": 2.49, "mean_Å": 2.73}}, "charge_e": -0.61, "volume_Å³": 25.3, "moment_μB": 0.0, "atoms_near": "Ti -0.77 1.11 2.10; Ti 1.54 -1.94 -0.86; N -1.01 0.90 -2.28; N -0.44 -2.31 -1.25; N -1.33 -0.74 2.22; Ti -1.11 2.32 -0.83; Ti -0.46 -0.89 -2.63; Ti 0.41 -1.73 2.41; N 2.90 -0.83 0.04; N 1.49 -0.54 -2.58; N 0.67 3.10 -0.44; N -1.76 2.57 1.13; N 0.89 1.22 3.06; N 1.37 -3.10 0.92"}, "moving_most_across_the_top": "the guest", "at_the_end": {"neighbours": {"N": {"count": 1, "shortest_Å": 2.28, "mean_Å": 2.28}, "Si": {"count": 1, "shortest_Å": 2.52, "mean_Å": 2.52}, "Ti": {"count": 6, "shortest_Å": 2.74, "mean_Å": 2.9}}, "charge_e": -0.6, "volume_Å³": 23.6, "moment_μB": 0.0}, "jump_Å": 2.78, "neighbours_left_behind": 4, "other_atoms_that_moved_over_1_Å": [], "band": [[0.0, 0.0], [0.3, 0.24], [0.9, 0.57], [1.5, 0.25], [1.8, 0.05], [2.3, 0.01], [2.8, -0.13]], "other_bands'_tops_eV": ["0.57", "2.44 (unfinished)", "3.94 (unfinished)"], "moved_with_spin": false, "rise_in_the_cell's_pressure_from_start_to_top_GPa": 0.07}, "notes_on_the_results": {"doubts": ["The host settled by 2.5 eV around this guest, so its cell is no longer quite the one that other guests met."]}}, {"cell": 3, "solution_energy_eV": {"r²SCAN": -0.02, "PBEsol": -0.01, "RPBE": 0.3}, "barrier_eV": {"r²SCAN": 2.98, "PBEsol": 2.47, "RPBE": 2.56}, "top_over_the_element_eV": {"r²SCAN": 2.96, "PBEsol": 2.47, "RPBE": 2.87}, "end_over_start_eV": {"r²SCAN": 2.39, "PBEsol": 1.99, "RPBE": 2.08}, "log10_of_the_hop's_rate_per_s": {"100 °C": {"r²SCAN": -27.3, "PBEsol": -20.5, "RPBE": -21.7, "spread": 6.8}, "400 °C": {"r²SCAN": -9.1, "PBEsol": -5.4, "RPBE": -6.0, "spread": 3.7}}, "in_r²SCAN": {"start's_distance_from_the_void_Å": 0.7, "at_the_start": {"neighbours": {"Ti": {"count": 5, "shortest_Å": 2.58, "mean_Å": 2.79}}, "charge_e": -1.0, "volume_Å³": 26.4, "moment_μB": 0.0}, "host_atoms_displaced_over_1_Å_at_the_start": {"N": 1}, "rise_in_the_cell's_pressure_on_insertion_GPa": 0.97, "estimated_change_at_a_relaxed_volume_eV": {"solution_energy": -0.03, "barrier": -0.16}, "at_the_top": {"neighbours": {"N": {"count": 1, "shortest_Å": 2.18, "mean_Å": 2.18}, "Ti": {"count": 6, "shortest_Å": 2.35, "mean_Å": 2.85}}, "charge_e": -1.04, "volume_Å³": 29.6, "moment_μB": 0.0, "cell's_moment_μB": 1.8}, "moving_most_across_the_top": "the guest", "at_the_end": {"neighbours": {"N": {"count": 1, "shortest_Å": 2.26, "mean_Å": 2.26}, "Ti": {"count": 7, "shortest_Å": 2.44, "mean_Å": 2.68}}, "charge_e": -1.41, "volume_Å³": 26.3, "moment_μB": 0.0, "cell's_moment_μB": 1.0}, "jump_Å": 3.11, "neighbours_left_behind": 3, "other_atoms_that_moved_over_1_Å": ["N 3.0", "Ti 1.4", "N 1.1", "Si 1.0"], "band": [[0.0, 0.0], [1.0, 0.51], [1.1, 0.13], [0.6, 1.17], [0.1, 1.09], [1.9, 2.91], [3.1, 2.35]], "other_bands'_tops_eV": ["5.14", "4.75 (unfinished)"], "moved_with_spin": false, "rise_in_the_cell's_pressure_from_start_to_top_GPa": 1.76}}, {"cell": 3, "solution_energy_eV": {"r²SCAN": 0.47, "PBEsol": 0.21, "RPBE": 0.64}, "barrier_eV": {"r²SCAN": 1.46, "PBEsol": 1.49, "RPBE": 1.24}, "top_over_the_element_eV": {"r²SCAN": 1.92, "PBEsol": 1.7, "RPBE": 1.88}, "end_over_start_eV": {"r²SCAN": 1.25, "PBEsol": 1.37, "RPBE": 1.04}, "log10_of_the_hop's_rate_per_s": {"100 °C": {"r²SCAN": -6.8, "PBEsol": -7.3, "RPBE": -3.8, "spread": 3.5}, "400 °C": {"r²SCAN": 2.2, "PBEsol": 2.0, "RPBE": 3.9, "spread": 1.9}}, "in_r²SCAN": {"start's_distance_from_the_void_Å": 0.6, "at_the_start": {"neighbours": {"N": {"count": 1, "shortest_Å": 2.42, "mean_Å": 2.42}, "Si": {"count": 1, "shortest_Å": 2.65, "mean_Å": 2.65}, "Ti": {"count": 6, "shortest_Å": 2.62, "mean_Å": 2.86}}, "charge_e": -0.78, "volume_Å³": 22.3, "moment_μB": 0.0}, "host_atoms_displaced_over_1_Å_at_the_start": {}, "rise_in_the_cell's_pressure_on_insertion_GPa": 0.4, "estimated_change_at_a_relaxed_volume_eV": {"solution_energy": -0.01, "barrier": -0.06}, "at_the_top": {"neighbours": {"N": {"count": 1, "shortest_Å": 2.32, "mean_Å": 2.32}, "Si": {"count": 1, "shortest_Å": 2.34, "mean_Å": 2.34}, "Ti": {"count": 6, "shortest_Å": 2.52, "mean_Å": 2.96}}, "charge_e": -1.07, "volume_Å³": 25.7, "moment_μB": 0.0, "atoms_near": "N -0.23 1.11 2.03; Si 0.60 -1.26 -1.88; Ti 1.68 0.27 1.85; N -0.69 -0.21 -2.51; Ti 0.12 2.68 0.54; Ti -1.35 1.85 -1.90; N 0.14 -2.75 -1.15; Ti 1.10 -2.80 0.67; Ti -2.91 -0.44 -1.07; N 1.91 -1.57 2.05; N -2.97 0.63 1.06; Si -1.92 1.14 2.40; Ti 1.70 2.17 -1.89; N 2.33 2.40 0.23; N -2.85 -2.17 -0.03"}, "moving_most_across_the_top": "the guest", "at_the_end": {"neighbours": {"N": {"count": 1, "shortest_Å": 2.33, "mean_Å": 2.33}, "Si": {"count": 1, "shortest_Å": 2.5, "mean_Å": 2.5}, "Ti": {"count": 6, "shortest_Å": 2.5, "mean_Å": 2.93}}, "charge_e": null, "moment_μB": 0.0}, "jump_Å": 2.28, "neighbours_left_behind": 4, "other_atoms_that_moved_over_1_Å": ["N 1.7", "Si 1.4"], "band": [[0.0, 0.0], [0.1, 0.11], [0.1, 0.24], [0.2, 0.33], [0.7, 0.82], [1.1, 1.16], [1.6, 1.3], [1.8, 1.48], [2.3, 1.28]], "other_bands'_tops_eV": ["1.48", "1.48", "2.07 (unfinished)", "2.53 (unfinished)"], "moved_with_spin": false, "rise_in_the_cell's_pressure_from_start_to_top_GPa": 1.18}}], "run_times": ["a search for paths on the learned potential PET-MAD-S 1.6 (121 atoms): 2,501 s on 16 vCPUs (Intel Xeon).", "r²SCAN relaxations and elastic bands in our DFT code, for a guest in a void, 16 runs (121 atoms): 31 to 125 s each on one H100.", "searches for saddles and their ends with a learned potential, and not DFT, 6 runs (121 atoms): 21 to 83 s each on one shared H100.", "searches for lower electronic states, and single points in r²SCAN, PBEsol and RPBE, in our DFT code, 8 runs (120 to 121 atoms): 36 to 165 s each on one H100.", "a search for paths on the learned potential PET-MAD-S 1.6, 2 runs (121 atoms): 1,751 to 1,933 s each on 4 vCPUs (Intel Xeon).", "r²SCAN relaxation of an element's crystal in our DFT code (1 atoms): 7 s on 8 vCPUs (AMD EPYC).", "PBEsol relaxation of an element's crystal in our DFT code (1 atoms): 7 s on 8 vCPUs (AMD EPYC).", "RPBE relaxation of an element's crystal in our DFT code (1 atoms): 7 s on 8 vCPUs (AMD EPYC).", "searches for lower electronic states, and single points in r²SCAN, PBEsol and RPBE, in our DFT code, 2 runs (120 atoms): 40 to 43 s each on one H200."]}